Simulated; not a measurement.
{"series": "A free film of a compound in the phase polar orthorhombic (Pca2₁) with (100) faces, 6 layers of cations thick, in a 1×2 cell, at its crystal's own lattice, bare, doped with 1 × (2 Nd for the host's cation and 1 O vacancy) in the cell", "what_changes": "the compound", "about": "These values are gathered from the members' own records, and the series may have further members that aren't given here. A pair of members is compared in the methods that have both. The methods disagree on it if two put it in opposite orders, each by more than any stated margin, and it's otherwise too close to tell if one is within that margin. Signs are counted likewise. A percentage is null where the mean size is within the margin. Agreement between methods doesn't show that they're right.", "quantities": [{"quantity": "the segregation energy from the middle to the top layer, in eV for each atom of the first-named dopant", "methods_and_checks": ["Single points, in VASP unless another code is named, on r²SCAN+rVV10 structures that the learned potential PET-MAD searched, at 0 K with static nuclei. One-shot HSE06 is HSE06's energy and levels on r²SCAN+rVV10's orbitals, without self-consistency. Each member is in the lowest form that was found to keep its phase and its dopants' depth, and their sites in those needn't be alike. r²SCAN+rVV10's segregation energies, against 4 estimated from annealed surfaces (Y in ZrO2 and Al2O3, Ca in MgO and Mg in Al2O3): 143% off on average (our mark is 50%), and 3 are too large in size; 4 of 4 have the right sign. This missed our marks. Their trends across dopants, and the solution energies, are unchecked. A search with twice the effort, from another seed, found a lower form, by over 0.05 eV a cell, in 3 of 35 of the dopants' depths that keep their phase. The largest gain was 1.05 eV a cell, or 70% of their mean solution energy."], "members": [{"member": "HfO2", "note": "Its record lists doubts. With the dopants in the middle, the bonds of a face's layer change by 0.38 Å, though the film passes our mark, so the values that count from it include that rearrangement.", "r²SCAN+rVV10": -1.149, "r²SCAN": -1.03, "PBEsol": -1.02, "LDA": -1.209, "one-shot HSE06": -0.884}, {"member": "ZrO2", "note": "Its record lists doubts.", "r²SCAN+rVV10": -0.845, "r²SCAN": -0.819, "PBEsol": -0.74, "LDA": -0.79, "one-shot HSE06": -0.786}, {"member": "Hf0.5Zr0.5O2", "note": "Its record lists doubts.", "r²SCAN+rVV10": -0.952, "r²SCAN": -0.914, "PBEsol": -0.828, "LDA": -0.863, "one-shot HSE06": -0.862}], "agreement": {"margin": 0.03, "all methods": {"on_each_member's_sign": {"agree": 3, "disagree": 0}, "on_each_pair's_order": {"agree": 2, "disagree": 0, "too_close_to_tell": 1}}, "r²SCAN against r²SCAN+rVV10": {"on_each_member's_sign": {"agree": 3, "disagree": 0}, "on_each_pair's_order": {"agree": 3, "disagree": 0}, "mean_difference": 0.061, "mean_absolute_difference_as_percent_of_the_mean_size": 6.2, "mean_absolute_difference_in_changes_between_members_as_percent_of_their_mean_size": 30.6}, "PBEsol against r²SCAN+rVV10": {"on_each_member's_sign": {"agree": 3, "disagree": 0}, "on_each_pair's_order": {"agree": 3, "disagree": 0}, "mean_difference": 0.119, "mean_absolute_difference_as_percent_of_the_mean_size": 12.2, "mean_absolute_difference_in_changes_between_members_as_percent_of_their_mean_size": 7.9}, "LDA against r²SCAN+rVV10": {"on_each_member's_sign": {"agree": 3, "disagree": 0}, "on_each_pair's_order": {"agree": 3, "disagree": 0}, "mean_difference": 0.028, "mean_absolute_difference_as_percent_of_the_mean_size": 6.9, "mean_absolute_difference_in_changes_between_members_as_percent_of_their_mean_size": 49.0}, "one-shot HSE06 against r²SCAN+rVV10": {"on_each_member's_sign": {"agree": 3, "disagree": 0}, "on_each_pair's_order": {"agree": 2, "disagree": 0, "too_close_to_tell": 1}, "mean_difference": 0.138, "mean_absolute_difference_as_percent_of_the_mean_size": 14.1, "mean_absolute_difference_in_changes_between_members_as_percent_of_their_mean_size": 67.8}}}, {"quantity": "the segregation energy from the middle to the second layer, in eV for each atom of the first-named dopant", "methods_and_checks": ["Single points, in VASP unless another code is named, on r²SCAN+rVV10 structures that the learned potential PET-MAD searched, at 0 K with static nuclei. One-shot HSE06 is HSE06's energy and levels on r²SCAN+rVV10's orbitals, without self-consistency. Each member is in the lowest form that was found to keep its phase and its dopants' depth, and their sites in those needn't be alike. r²SCAN+rVV10's segregation energies, against 4 estimated from annealed surfaces (Y in ZrO2 and Al2O3, Ca in MgO and Mg in Al2O3): 143% off on average (our mark is 50%), and 3 are too large in size; 4 of 4 have the right sign. This missed our marks. Their trends across dopants, and the solution energies, are unchecked. A search with twice the effort, from another seed, found a lower form, by over 0.05 eV a cell, in 3 of 35 of the dopants' depths that keep their phase. The largest gain was 1.05 eV a cell, or 70% of their mean solution energy."], "members": [{"member": "HfO2", "note": "Its record lists doubts. With the dopants in the middle, the bonds of a face's layer change by 0.38 Å, though the film passes our mark, so the values that count from it include that rearrangement.", "r²SCAN+rVV10": -0.833, "r²SCAN": -0.8, "PBEsol": -0.868, "LDA": -0.978, "one-shot HSE06": -0.814}, {"member": "ZrO2", "note": "Its record lists doubts.", "r²SCAN+rVV10": -0.631, "r²SCAN": -0.643, "PBEsol": -0.687, "LDA": -0.706, "one-shot HSE06": -0.737}, {"member": "Hf0.5Zr0.5O2", "note": "Its record lists doubts.", "r²SCAN+rVV10": -0.623, "r²SCAN": -0.634, "PBEsol": -0.67, "LDA": -0.675, "one-shot HSE06": -0.718}], "agreement": {"margin": 0.03, "all methods": {"on_each_member's_sign": {"agree": 3, "disagree": 0}, "on_each_pair's_order": {"agree": 2, "disagree": 0, "too_close_to_tell": 1}}, "r²SCAN against r²SCAN+rVV10": {"on_each_member's_sign": {"agree": 3, "disagree": 0}, "on_each_pair's_order": {"agree": 2, "disagree": 0, "too_close_to_tell": 1}, "mean_difference": 0.00333, "mean_absolute_difference_as_percent_of_the_mean_size": 2.7, "mean_absolute_difference_in_changes_between_members_as_percent_of_their_mean_size": 21.4}, "PBEsol against r²SCAN+rVV10": {"on_each_member's_sign": {"agree": 3, "disagree": 0}, "on_each_pair's_order": {"agree": 2, "disagree": 0, "too_close_to_tell": 1}, "mean_difference": -0.046, "mean_absolute_difference_as_percent_of_the_mean_size": 6.6, "mean_absolute_difference_in_changes_between_members_as_percent_of_their_mean_size": 10.0}, "LDA against r²SCAN+rVV10": {"on_each_member's_sign": {"agree": 3, "disagree": 0}, "on_each_pair's_order": {"agree": 2, "disagree": 0, "too_close_to_tell": 1}, "mean_difference": -0.0907, "mean_absolute_difference_as_percent_of_the_mean_size": 13.0, "mean_absolute_difference_in_changes_between_members_as_percent_of_their_mean_size": 44.3}, "one-shot HSE06 against r²SCAN+rVV10": {"on_each_member's_sign": {"agree": 3, "disagree": 0}, "on_each_pair's_order": {"agree": 2, "disagree": 0, "too_close_to_tell": 1}, "mean_difference": -0.0607, "mean_absolute_difference_as_percent_of_the_mean_size": 10.5, "mean_absolute_difference_in_changes_between_members_as_percent_of_their_mean_size": 59.5}}}, {"quantity": "the segregation energy from the second to the top layer, in eV for each atom of the first-named dopant", "methods_and_checks": ["Single points, in VASP unless another code is named, on r²SCAN+rVV10 structures that the learned potential PET-MAD searched, at 0 K with static nuclei. One-shot HSE06 is HSE06's energy and levels on r²SCAN+rVV10's orbitals, without self-consistency. Each member is in the lowest form that was found to keep its phase and its dopants' depth, and their sites in those needn't be alike. r²SCAN+rVV10's segregation energies, against 4 estimated from annealed surfaces (Y in ZrO2 and Al2O3, Ca in MgO and Mg in Al2O3): 143% off on average (our mark is 50%), and 3 are too large in size; 4 of 4 have the right sign. This missed our marks. Their trends across dopants, and the solution energies, are unchecked. A search with twice the effort, from another seed, found a lower form, by over 0.05 eV a cell, in 3 of 35 of the dopants' depths that keep their phase. The largest gain was 1.05 eV a cell, or 70% of their mean solution energy."], "members": [{"member": "HfO2", "note": "Its record lists doubts. With the dopants in the middle, the bonds of a face's layer change by 0.38 Å, though the film passes our mark, so the values that count from it include that rearrangement.", "r²SCAN+rVV10": -0.315, "r²SCAN": -0.23, "PBEsol": -0.152, "LDA": -0.231, "one-shot HSE06": -0.069}, {"member": "ZrO2", "note": "Its record lists doubts.", "r²SCAN+rVV10": -0.214, "r²SCAN": -0.176, "PBEsol": -0.053, "LDA": -0.084, "one-shot HSE06": -0.049}, {"member": "Hf0.5Zr0.5O2", "note": "Its record lists doubts.", "r²SCAN+rVV10": -0.329, "r²SCAN": -0.28, "PBEsol": -0.158, "LDA": -0.188, "one-shot HSE06": -0.143}], "agreement": {"margin": 0.03, "all methods": {"on_each_member's_sign": {"agree": 3, "disagree": 0}, "on_each_pair's_order": {"agree": 1, "disagree": 1, "too_close_to_tell": 1}}, "r²SCAN against r²SCAN+rVV10": {"on_each_member's_sign": {"agree": 3, "disagree": 0}, "on_each_pair's_order": {"agree": 2, "disagree": 0, "too_close_to_tell": 1}, "mean_difference": 0.0573, "mean_absolute_difference_as_percent_of_the_mean_size": 20.0, "mean_absolute_difference_in_changes_between_members_as_percent_of_their_mean_size": 40.9}, "PBEsol against r²SCAN+rVV10": {"on_each_member's_sign": {"agree": 3, "disagree": 0}, "on_each_pair's_order": {"agree": 2, "disagree": 0, "too_close_to_tell": 1}, "mean_difference": 0.165, "mean_absolute_difference_as_percent_of_the_mean_size": 57.7, "mean_absolute_difference_in_changes_between_members_as_percent_of_their_mean_size": 8.7}, "LDA against r²SCAN+rVV10": {"on_each_member's_sign": {"agree": 3, "disagree": 0}, "on_each_pair's_order": {"agree": 2, "disagree": 0, "too_close_to_tell": 1}, "mean_difference": 0.118, "mean_absolute_difference_as_percent_of_the_mean_size": 41.4, "mean_absolute_difference_in_changes_between_members_as_percent_of_their_mean_size": 49.6}, "one-shot HSE06 against r²SCAN+rVV10": {"on_each_member's_sign": {"agree": 3, "disagree": 0}, "on_each_pair's_order": {"agree": 1, "disagree": 0, "too_close_to_tell": 2}, "mean_difference": 0.199, "mean_absolute_difference_as_percent_of_the_mean_size": 69.6, "mean_absolute_difference_in_changes_between_members_as_percent_of_their_mean_size": 70.4}}}, {"quantity": "the solution energy in the middle, against the dopants' and the host's own compounds, in eV for each atom of the first-named dopant", "methods_and_checks": ["Single points, in VASP unless another code is named, on r²SCAN+rVV10 structures that the learned potential PET-MAD searched, at 0 K with static nuclei. One-shot HSE06 is HSE06's energy and levels on r²SCAN+rVV10's orbitals, without self-consistency. Each member is in the lowest form that was found to keep its phase and its dopants' depth, and their sites in those needn't be alike. r²SCAN+rVV10's segregation energies, against 4 estimated from annealed surfaces (Y in ZrO2 and Al2O3, Ca in MgO and Mg in Al2O3): 143% off on average (our mark is 50%), and 3 are too large in size; 4 of 4 have the right sign. This missed our marks. Their trends across dopants, and the solution energies, are unchecked. A search with twice the effort, from another seed, found a lower form, by over 0.05 eV a cell, in 3 of 35 of the dopants' depths that keep their phase. The largest gain was 1.05 eV a cell, or 70% of their mean solution energy."], "members": [{"member": "HfO2", "note": "Its record lists doubts. With the dopants in the middle, the bonds of a face's layer change by 0.38 Å, though the film passes our mark, so the values that count from it include that rearrangement.", "r²SCAN+rVV10": 0.9, "r²SCAN": 0.844, "PBEsol": 0.787, "LDA": 0.822, "one-shot HSE06": 0.73}, {"member": "ZrO2", "note": "Its record lists doubts.", "r²SCAN+rVV10": 0.722, "r²SCAN": 0.711, "PBEsol": 0.574, "LDA": 0.536, "one-shot HSE06": 0.647}, {"member": "Hf0.5Zr0.5O2", "note": "Its record lists doubts.", "r²SCAN+rVV10": 0.74, "r²SCAN": 0.729, "PBEsol": 0.601, "LDA": 0.555, "one-shot HSE06": 0.671}], "agreement": {"margin": 0.03, "all methods": {"on_each_member's_sign": {"agree": 3, "disagree": 0}, "on_each_pair's_order": {"agree": 2, "disagree": 0, "too_close_to_tell": 1}}, "r²SCAN against r²SCAN+rVV10": {"on_each_member's_sign": {"agree": 3, "disagree": 0}, "on_each_pair's_order": {"agree": 2, "disagree": 0, "too_close_to_tell": 1}, "mean_difference": -0.026, "mean_absolute_difference_as_percent_of_the_mean_size": 3.3, "mean_absolute_difference_in_changes_between_members_as_percent_of_their_mean_size": 25.3}, "PBEsol against r²SCAN+rVV10": {"on_each_member's_sign": {"agree": 3, "disagree": 0}, "on_each_pair's_order": {"agree": 2, "disagree": 0, "too_close_to_tell": 1}, "mean_difference": -0.133, "mean_absolute_difference_as_percent_of_the_mean_size": 16.9, "mean_absolute_difference_in_changes_between_members_as_percent_of_their_mean_size": 19.7}, "LDA against r²SCAN+rVV10": {"on_each_member's_sign": {"agree": 3, "disagree": 0}, "on_each_pair's_order": {"agree": 2, "disagree": 0, "too_close_to_tell": 1}, "mean_difference": -0.15, "mean_absolute_difference_as_percent_of_the_mean_size": 19.0, "mean_absolute_difference_in_changes_between_members_as_percent_of_their_mean_size": 60.7}, "one-shot HSE06 against r²SCAN+rVV10": {"on_each_member's_sign": {"agree": 3, "disagree": 0}, "on_each_pair's_order": {"agree": 2, "disagree": 0, "too_close_to_tell": 1}, "mean_difference": -0.105, "mean_absolute_difference_as_percent_of_the_mean_size": 13.3, "mean_absolute_difference_in_changes_between_members_as_percent_of_their_mean_size": 56.7}}}, {"quantity": "the solution energy in the top layer, against the dopants' and the host's own compounds, in eV for each atom of the first-named dopant", "methods_and_checks": ["Single points, in VASP unless another code is named, on r²SCAN+rVV10 structures that the learned potential PET-MAD searched, at 0 K with static nuclei. One-shot HSE06 is HSE06's energy and levels on r²SCAN+rVV10's orbitals, without self-consistency. Each member is in the lowest form that was found to keep its phase and its dopants' depth, and their sites in those needn't be alike. r²SCAN+rVV10's segregation energies, against 4 estimated from annealed surfaces (Y in ZrO2 and Al2O3, Ca in MgO and Mg in Al2O3): 143% off on average (our mark is 50%), and 3 are too large in size; 4 of 4 have the right sign. This missed our marks. Their trends across dopants, and the solution energies, are unchecked. A search with twice the effort, from another seed, found a lower form, by over 0.05 eV a cell, in 3 of 35 of the dopants' depths that keep their phase. The largest gain was 1.05 eV a cell, or 70% of their mean solution energy."], "members": [{"member": "HfO2", "note": "Its record lists doubts. With the dopants in the middle, the bonds of a face's layer change by 0.38 Å, though the film passes our mark, so the values that count from it include that rearrangement.", "r²SCAN+rVV10": -0.248, "r²SCAN": -0.186, "PBEsol": -0.234, "LDA": -0.387, "one-shot HSE06": -0.154}, {"member": "ZrO2", "note": "Its record lists doubts.", "r²SCAN+rVV10": -0.123, "r²SCAN": -0.108, "PBEsol": -0.166, "LDA": -0.255, "one-shot HSE06": -0.139}, {"member": "Hf0.5Zr0.5O2", "note": "Its record lists doubts.", "r²SCAN+rVV10": -0.212, "r²SCAN": -0.185, "PBEsol": -0.227, "LDA": -0.308, "one-shot HSE06": -0.191}], "agreement": {"margin": 0.03, "all methods": {"on_each_member's_sign": {"agree": 3, "disagree": 0}, "on_each_pair's_order": {"agree": 1, "disagree": 1, "too_close_to_tell": 1}}, "r²SCAN against r²SCAN+rVV10": {"on_each_member's_sign": {"agree": 3, "disagree": 0}, "on_each_pair's_order": {"agree": 2, "disagree": 0, "too_close_to_tell": 1}, "mean_difference": 0.0347, "mean_absolute_difference_as_percent_of_the_mean_size": 17.8, "mean_absolute_difference_in_changes_between_members_as_percent_of_their_mean_size": 37.6}, "PBEsol against r²SCAN+rVV10": {"on_each_member's_sign": {"agree": 3, "disagree": 0}, "on_each_pair's_order": {"agree": 2, "disagree": 0, "too_close_to_tell": 1}, "mean_difference": -0.0147, "mean_absolute_difference_as_percent_of_the_mean_size": 12.3, "mean_absolute_difference_in_changes_between_members_as_percent_of_their_mean_size": 45.6}, "LDA against r²SCAN+rVV10": {"on_each_member's_sign": {"agree": 3, "disagree": 0}, "on_each_pair's_order": {"agree": 3, "disagree": 0}, "mean_difference": -0.122, "mean_absolute_difference_as_percent_of_the_mean_size": 63.0, "mean_absolute_difference_in_changes_between_members_as_percent_of_their_mean_size": 34.4}, "one-shot HSE06 against r²SCAN+rVV10": {"on_each_member's_sign": {"agree": 3, "disagree": 0}, "on_each_pair's_order": {"agree": 1, "disagree": 1, "too_close_to_tell": 1}, "mean_difference": 0.033, "mean_absolute_difference_as_percent_of_the_mean_size": 22.5, "mean_absolute_difference_in_changes_between_members_as_percent_of_their_mean_size": 88.0}}}, {"quantity": "the change in the top's vacuum level over the bottom's, with the dopants in the top layer, in eV", "methods_and_checks": ["Single points, in VASP unless another code is named, on r²SCAN+rVV10 structures that the learned potential PET-MAD searched, at 0 K with static nuclei. One-shot HSE06 is HSE06's energy and levels on r²SCAN+rVV10's orbitals, without self-consistency. Each member is in the lowest form that was found to keep its phase and its dopants' depth, and their sites in those needn't be alike. It hasn't been checked against measurements. A search with twice the effort, from another seed, found a lower form, by over 0.05 eV a cell, in 3 of 35 of the dopants' depths that keep their phase. The largest gain was 1.05 eV a cell, or 70% of their mean solution energy. A doped film often has several nearly tied forms, and which is lowest can change the vacuum's step by 1 eV, or as much as its whole size."], "members": [{"member": "HfO2", "note": "Its record lists doubts. With the dopants in the middle, the bonds of a face's layer change by 0.38 Å, though the film passes our mark, so the values that count from it include that rearrangement.", "r²SCAN+rVV10": -1.0, "r²SCAN": -1.01, "PBEsol": -0.97, "LDA": -0.98}, {"member": "ZrO2", "note": "Its record lists doubts.", "r²SCAN+rVV10": -1.56, "r²SCAN": -1.58, "PBEsol": -1.5, "LDA": -1.5}, {"member": "Hf0.5Zr0.5O2", "note": "Its record lists doubts.", "r²SCAN+rVV10": -1.69, "r²SCAN": -1.7, "PBEsol": -1.63, "LDA": -1.63}], "agreement": {"margin": 0.05, "all methods": {"on_each_member's_sign": {"agree": 3, "disagree": 0}, "on_each_pair's_order": {"agree": 3, "disagree": 0}}, "r²SCAN against r²SCAN+rVV10": {"on_each_member's_sign": {"agree": 3, "disagree": 0}, "on_each_pair's_order": {"agree": 3, "disagree": 0}, "mean_difference": -0.0133, "mean_absolute_difference_as_percent_of_the_mean_size": 0.9, "mean_absolute_difference_in_changes_between_members_as_percent_of_their_mean_size": 1.4}, "PBEsol against r²SCAN+rVV10": {"on_each_member's_sign": {"agree": 3, "disagree": 0}, "on_each_pair's_order": {"agree": 3, "disagree": 0}, "mean_difference": 0.05, "mean_absolute_difference_as_percent_of_the_mean_size": 3.5, "mean_absolute_difference_in_changes_between_members_as_percent_of_their_mean_size": 4.3}, "LDA against r²SCAN+rVV10": {"on_each_member's_sign": {"agree": 3, "disagree": 0}, "on_each_pair's_order": {"agree": 3, "disagree": 0}, "mean_difference": 0.0467, "mean_absolute_difference_as_percent_of_the_mean_size": 3.3, "mean_absolute_difference_in_changes_between_members_as_percent_of_their_mean_size": 5.8}}}]}